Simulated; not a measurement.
{"formula": "La3AsO3", "space_group": "C2/m", "property": "surface energy and band edges", "of": {"face": "(0 0 1)", "termination": "O, with La at 1.31 Å beneath it as cut"}, "method": {"name": "r²SCAN on a slab, with HSE06 for the band edges that are marked so", "program": "dft", "known_error": "In our tests on ten faces, ionisation energies were on average 0.4 eV off in HSE06 and 0.8 in r²SCAN, and up to 1.1 and 1.7 too low (MgO), and seven faces' affinities 0.3 and 0.4 eV off on average, and up to 0.9 and 1.2; the surface energy is untested."}, "notes": ["The band edges are the crystal's own, and leave out the face's states in the gap.", "The cut isn't flat, but goes round some atoms.", "The cut breaks 14.5 La–O (2.46 to 2.56 Å) bonds per nm², for the two new faces together.", "The slab is bare and stoichiometric. A learned potential (PET-OMat) chose its cut and starting positions, from which r²SCAN relaxed it, with its middle held. A reconstruction may have been missed.", "The remaining notes are on the crystal's structure and ground state.", "The gap in r²SCAN is typically 20 to 30% too narrow, by our tests."], "caution": "Some of these results are doubtful; see the notes after them.", "values": {"surface_energy_J_per_m2": 0.77, "ionisation_energy_eV": 2.52, "electron_affinity_eV": 1.21, "ionisation_energy_hse06_eV": 2.63, "electron_affinity_hse06_eV": 0.94, "gap_at_face_eV": 0.52, "filled_surface_states_above_valence_top_eV": 0.52, "empty_surface_states_below_conduction_bottom_eV": 0.27, "tensile_surface_stress_averaged_over_directions_N_per_m": -0.2, "outer_atoms_move_out_from_slab_middle_A": {"O": -0.7}}, "structure": {"cell": {"a": 13.771, "b": 4.002, "c": 12.224, "beta": 118.62}, "sites": [["La", "4i", 0.1158, 0, 0.4491], ["La", "4i", 0.1271, 0, 0.8874], ["La", "4i", 0.3405, 0, 0.7902], ["As", "4i", 0.3749, 0, 0.317], ["O", "4i", 0.0657, 0, 0.2082], ["O", "4i", 0.3114, 0, 0.587], ["O", "4i", 0.3384, 0, 0.9902]], "relaxed_in": "r²SCAN", "starting_structure": "a calculated one from the Open Quantum Materials Database", "slab": {"atoms": 28, "thickness_A": 21.5, "surface_cell": {"a": 4.0, "b": 7.17, "gamma": 106.2}}}, "ground_state": {"method": "r²SCAN", "program": "dft", "energy_above_hull_meV_per_atom": 26, "magnetic_order": "none"}, "notes_on_the_results": {"notes": ["Relaxing forms new La–O bonds of 2.46 Å in place of severed ones.", "It moves O atoms by up to 1.4 Å, so the values are of a face that has rearranged, and may no longer end as it was cut.", "The lowest of the face's empty states lies only 1.48 eV under the vacuum level, and so may reach well outside the face.", "The surface stress isn't converged with thickness: a thinner slab gives -0.6 N/m."]}, "run_times": {"this_property": ["The learned potential PET-OMat, first guess at the structure, which DFT may not use (14 atoms): 11 s on 4 vCPUs (AMD EPYC).", "The learned potential PET-OMat, screening and relaxations of candidate slabs, 3 runs (at most 128 atoms): from 31 s (1 face) to 6.0 min (17 faces) on 16 vCPUs (AMD EPYC), summing to 8.0 min.", "r²SCAN relaxation in a fixed cell, 7 runs (cell with vacuum): from 11 s (14 atoms, 16 k-points, 5 steps) to 3.9 min (84 atoms, 18 k-points, 7 steps) on 16 vCPUs (Intel Xeon), summing to 8.7 min.", "r²SCAN single point, 6 runs: from 23 s (28 atoms, 3 k-points, cell with vacuum) to 81 s (28 atoms, 10 k-points, cell with vacuum) on 4 vCPUs (Intel Xeon), summing to 5.0 min.", "r²SCAN single point, 6 runs: from 23 s (56 atoms, 5 k-points, cell with vacuum) to 6.5 min (84 atoms, 42 k-points, cell with vacuum) on 16 vCPUs (Intel Xeon), summing to 12 min.", "r²SCAN single point with band energies, 3 runs (cell with vacuum): from 47 s (42 atoms, 10 k-points, bands at 21 k-points) to 8.4 min (84 atoms, 42 k-points, bands at 15 k-points) on 16 vCPUs (Intel Xeon), summing to 10 min.", "r²SCAN single point with band energies, 2 runs (14 atoms, bands at 1 k-point): 16 s (30 k-points) and 19 s (54 k-points) on 4 vCPUs (Intel Xeon).", "HSE06 single point with band energies (14 atoms, 54 k-points, bands at 1 k-point): 49 s on 16 vCPUs (Intel Xeon).", "HSE06 single point, 3 runs (cell with vacuum): from 28 s (28 atoms, 3 k-points) to 5.5 min (56 atoms, 5 k-points) on 16 vCPUs (Intel Xeon), summing to 6.7 min.", "Together these used 13 vCPU-hours.", "These runs were for 3 cuts of its faces together."]}}